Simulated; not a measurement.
{"formula": "Y2Rh12Si7", "space_group": "P-3", "property": "core-level shift in X-ray photoemission", "of": {"line": "Y 3d", "reference": "yttrium, in space group 194"}, "method": {"name": "r²SCAN without spin–orbit coupling, with a core electron lifted to the Fermi level on one atom in a supercell of 63 atoms, and the valence electrons relaxed (ΔSCF). Our own script subtracts the reference crystal's result", "program": "VASP 6.6.1", "known_error": "In our tests on 43 lines of metals it missed the measured shifts by 0.3 eV on average, and Pd's and Pt's in intermetallics were about 0.6 too high."}, "notes": ["A positive shift is a higher binding energy than the reference's. The initial-state part is from the level's depth in the ground state, and the screening part is positive where the hole is screened less well than in the reference. Satellites, vibrations and surfaces are left out.", "The level's depth is from the crystal's own cell, and the screening part from two runs of the supercell with the same settings, with the hole and without. There the hole's atom is a species of its own, and the others may have softer PAW files.", "The reference was calculated at its measured structure."], "structure": {"cell": {"a": 9.66, "c": 3.833}, "sites": [["Y", "2d", "1/3", "2/3", 0.249], ["Rh", "6g", 0.0626, 0.4431, 0.7483], ["Rh", "6g", 0.1191, 0.2622, 0.2441], ["Si", "1a", 0, 0, 0], ["Si", "6g", 0.1098, 0.7098, 0.7485]], "relaxed_in": "r²SCAN", "starting_structure": "a calculated one from the Alexandria database"}, "values": {"binding_energy_from_the_fermi_level_eV": 156.08, "binding_energy_shift_eV": 0.28, "initial_state_part_eV": -0.25, "screening_part_eV": 0.53, "counted_from": "the Fermi level", "reference_counted_from": "the Fermi level"}, "ground_state": {"method": "r²SCAN", "program": "our DFT code", "energy_above_hull_meV_per_atom": 0, "magnetic_order": "none"}, "run_times": {"this_property": ["VASP, r²SCAN ground state with its core levels, 2 runs: 54 s (2 atoms, 3,888 k-points) and 9.6 min (21 atoms, 325 k-points) on 16 vCPUs.", "VASP, r²SCAN ΔSCF core-level binding energy from a ground state and a core-hole run, 2 runs (3×3×3 k-mesh): 7.4 min (63 atoms) and 9.4 min (36 atoms) on 16 vCPUs (AMD EPYC).", "Together these used 7.3 vCPU-hours.", "Its runs, timed or not, include those on its reference."]}}